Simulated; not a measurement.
{"material": "amorphous La₀.₆Ta₀.₄O₁.₃₈N₀.₃₅ on GaN", "family": "amorphous insulators on GaN and silicon carbide", "design": {"channel": "GaN", "host": "La", "guest": "Ta", "share": 0.4, "nitrogen": 0.2}, "what": "one periodic stack of amorphous La₀.₆Ta₀.₄O₁.₃₈N₀.₃₅ and GaN(0001), with two interfaces", "formula": "Ga120La22Ta15H18N135O57", "method": "Quenched from the melt with the learned potential PET-MAD, and partly relaxed in r²SCAN with the channel's inner planes held. The barriers use this stack's line-up, HSE06 edges for the channel, and dielectric-dependent PBE0 edges for the vibrating glass. The channel is two mirrored halves, whose backs are capped with hydrogen and face each other across a gap.", "check_against_measurements": {"summary": "Barriers for holes were compared with 18 photoemission values from three groups, mostly of simple oxides on GaN. A change of insulator within one group's values was 0.63 eV off, against 1.03 eV for predicting no change, but among the metal oxides alone it was hardly better than predicting no change. Barriers for electrons failed the same check (1.6 eV off, no better than no change), and oxynitrides, the interface's own dipole and the other properties are unchecked.", "properties": {"barrier for holes": {"bar": "missed, with an error in a change of 0.63 eV, where 0.5 was allowed and predicting no change gives 1.03", "least_change_taken_as_resolved": "0.65 eV"}}, "failed": {"barrier for electrons": "an error in a change of 1.63 eV, against a bar of 0.50 and 1.60 for predicting no change"}}, "known_limit": "Against 12 measured cases on GaN and SiC, ten of this method's conduction edges were within about 0.8 eV, as often high as low. MgO's was about 3 eV too low, and that of an oxide of Al and Ti 1.5 eV too high. So a change in the barrier for electrons between insulators was no better than predicting none.", "caveats": ["By our own rule, a cell is partly crystallised if its cations' strongest Bragg peak is over half a perfect crystal's. Glassy ones have 0.15 to 0.4 of it, and some lie between.", "The hybrid's gaps of these glasses can miss those of real films by about 2 eV either way. Silica's is 9.9 eV against a measured 8.9 (Afanas'ev and Stesmans, 2000), and MgO's barriers on GaN are 2.3 eV for holes and 0.1 for electrons, against a measured 1.2 and 2.8 (Supardan and colleagues, 2019)."], "against_photoemission": "This very pair wasn't compared. In the check's La₂O₃ on GaN, the barrier for holes is 0.97 eV below one group's measured value. Nitrogen moves the valence edge, and this design may miss by another amount.", "quench_ps": 13.8, "partly_crystallised": false, "strongest_bragg_peak_of_the_cations": 0.233, "barriers_ev": {"electrons": 1.321, "holes": 0.025}, "r2scan_gap_at_one_k_point_ev": 1.917, "largest_force_left_ev_angstrom": 0.09, "structure_from_learned_potential": {"lattice_angstrom": [[9.567, 5.524, 0.0], [-9.567, 5.524, 0.0], [0.0, 0.0, 46.94]], "sites_fractional": [["Ga", 0.9962, 0.4921, 0.5975], ["Ga", 0.1656, 0.8351, 0.5893], ["Ga", 0.9982, 0.9982, 0.5972], ["Ga", 0.1669, 0.3336, 0.5978], ["Ga", 0.3343, 0.6716, 0.5995], ["Ga", 0.3342, 0.1732, 0.5974], ["Ga", 0.5036, 0.5057, 0.5972], ["Ga", 0.6643, 0.8366, 0.5994], ["Ga", 0.5023, 0.0008, 0.5968], ["Ga", 0.667, 0.3324, 0.5974], ["Ga", 0.8387, 0.6659, 0.5996], ["Ga", 0.8346, 0.1652, 0.5973], ["N", 0.1638, 0.665, 0.5847], ["N", 0.3344, 0.0043, 0.5849], ["N", 0.1674, 0.1672, 0.5834], ["N", 0.334, 0.5045, 0.5854], ["N", 0.4977, 0.8333, 0.5835], ["N", 0.5013, 0.3358, 0.5839], ["N", 0.6729, 0.6719, 0.5852], ["N", 0.8318, 0.9982, 0.5841], ["N", 0.6675, 0.1671, 0.5834], ["N", 0.8333, 0.4984, 0.5845], ["N", 0.998, 0.8316, 0.5826], ["N", 0.0006, 0.3314, 0.583], ["Ga", 0.1666, 0.6641, 0.5418], ["Ga", 0.3358, 0.0029, 0.5415], ["Ga", 0.1666, 0.1669, 0.5423], ["Ga", 0.3333, 0.5005, 0.543], ["Ga", 0.5001, 0.8329, 0.5424], ["Ga", 0.5006, 0.3341, 0.5423], ["Ga", 0.6681, 0.6681, 0.5432], ["Ga", 0.8325, 0.9995, 0.5426], ["Ga", 0.6676, 0.1672, 0.5421], ["Ga", 0.8332, 0.5, 0.5427], ["Ga", 0.9972, 0.8329, 0.5411], ["Ga", 0.9999, 0.3325, 0.542], ["N", 0.0, 0.5, 0.5288], ["N", 0.1667, 0.8333, 0.5288], ["N", 0.0, 0.0, 0.5288], ["N", 0.1667, 0.3333, 0.5288], ["N", 0.3333, 0.6667, 0.5288], ["N", 0.3333, 0.1667, 0.5288], ["N", 0.5, 0.5, 0.5288], ["N", 0.6667, 0.8333, 0.5288], ["N", 0.5, 0.0, 0.5288], ["N", 0.6667, 0.3333, 0.5288], ["N", 0.8333, 0.6667, 0.5288], ["N", 0.8333, 0.1667, 0.5288], ["Ga", 0.0, 0.5, 0.4871], ["Ga", 0.1667, 0.8333, 0.4871], ["Ga", 0.0, 0.0, 0.4871], ["Ga", 0.1667, 0.3333, 0.4871], ["Ga", 0.3333, 0.6667, 0.4871], ["Ga", 0.3333, 0.1667, 0.4871], ["Ga", 0.5, 0.5, 0.4871], ["Ga", 0.6667, 0.8333, 0.4871], ["Ga", 0.5, 0.0, 0.4871], ["Ga", 0.6667, 0.3333, 0.4871], ["Ga", 0.8333, 0.6667, 0.4871], ["Ga", 0.8333, 0.1667, 0.4871], ["N", 0.1667, 0.6667, 0.4734], ["N", 0.3333, 1.0, 0.4734], ["N", 0.1667, 0.1667, 0.4734], ["N", 0.3333, 0.5, 0.4734], ["N", 0.5, 0.8333, 0.4734], ["N", 0.5, 0.3333, 0.4734], ["N", 0.6667, 0.6667, 0.4734], ["N", 0.8333, 1.0, 0.4734], ["N", 0.6667, 0.1667, 0.4734], ["N", 0.8333, 0.5, 0.4734], ["N", 0.0, 0.8333, 0.4734], ["N", 1.0, 0.3333, 0.4734], ["Ga", 0.1667, 0.6667, 0.4317], ["Ga", 0.3333, 1.0, 0.4317], ["Ga", 0.1667, 0.1667, 0.4317], ["Ga", 0.3333, 0.5, 0.4317], ["Ga", 0.5, 0.8333, 0.4317], ["Ga", 0.5, 0.3333, 0.4317], ["Ga", 0.6667, 0.6667, 0.4317], ["Ga", 0.8333, 1.0, 0.4317], ["Ga", 0.6667, 0.1667, 0.4317], ["Ga", 0.8333, 0.5, 0.4317], ["Ga", 0.0, 0.8333, 0.4317], ["Ga", 1.0, 0.3333, 0.4317], ["N", 0.0, 0.5, 0.4181], ["N", 0.1667, 0.8333, 0.4181], ["N", 0.0, 0.0, 0.4181], ["N", 0.1667, 0.3333, 0.4181], ["N", 0.3333, 0.6667, 0.4181], ["N", 0.3333, 0.1667, 0.4181], ["N", 0.5, 0.5, 0.4181], ["N", 0.6667, 0.8333, 0.4181], ["N", 0.5, 0.0, 0.4181], ["N", 0.6667, 0.3333, 0.4181], ["N", 0.8333, 0.6667, 0.4181], ["N", 0.8333, 0.1667, 0.4181], ["Ga", 0.0, 0.5, 0.3764], ["Ga", 0.1667, 0.8333, 0.3764], ["Ga", 0.0, 0.0, 0.3764], ["Ga", 0.1667, 0.3333, 0.3764], ["Ga", 0.3333, 0.6667, 0.3764], ["Ga", 0.3333, 0.1667, 0.3764], ["Ga", 0.5, 0.5, 0.3764], ["Ga", 0.6667, 0.8333, 0.3764], ["Ga", 0.5, 0.0, 0.3764], ["Ga", 0.6667, 0.3333, 0.3764], ["Ga", 0.8333, 0.6667, 0.3764], ["Ga", 0.8333, 0.1667, 0.3764], ["N", 0.1667, 0.6667, 0.3628], ["N", 0.3333, 1.0, 0.3628], ["N", 0.1667, 0.1667, 0.3628], ["N", 0.3333, 0.5, 0.3628], ["N", 0.5, 0.8333, 0.3628], ["N", 0.5, 0.3333, 0.3628], ["N", 0.6667, 0.6667, 0.3628], ["N", 0.8333, 1.0, 0.3628], ["N", 0.6667, 0.1667, 0.3628], ["N", 0.8333, 0.5, 0.3628], ["N", 0.0, 0.8333, 0.3628], ["N", 1.0, 0.3333, 0.3628], ["H", 0.3333, 1.0, 0.341], ["H", 0.1667, 0.1667, 0.341], ["H", 0.3333, 0.5, 0.341], ["H", 0.5, 0.8333, 0.341], ["H", 0.6667, 0.6667, 0.341], ["H", 0.6667, 0.1667, 0.341], ["H", 0.8333, 0.5, 0.341], ["H", 0.0, 0.8333, 0.341], ["H", 1.0, 0.3333, 0.341], ["Ga", 0.9979, 0.4982, 0.0022], ["Ga", 0.168, 0.8274, 0.0041], ["Ga", 0.0031, 0.9973, 0.999], ["Ga", 0.1679, 0.3273, 0.0024], ["Ga", 0.3334, 0.6634, 0.0022], ["Ga", 0.3313, 0.1619, 0.9991], ["Ga", 0.5067, 0.4953, 0.0031], ["Ga", 0.6602, 0.8278, 0.9976], ["Ga", 0.5023, 0.0039, 0.9992], ["Ga", 0.6716, 0.3348, 0.9995], ["Ga", 0.8333, 0.6713, 0.0001], ["Ga", 0.8285, 0.1571, 0.9967], ["N", 0.1666, 0.66, 0.015], ["N", 0.3344, 0.9986, 0.0141], ["N", 0.1671, 0.1619, 0.0141], ["N", 0.3359, 0.4966, 0.0143], ["N", 0.498, 0.834, 0.0132], ["N", 0.4996, 0.3247, 0.0138], ["N", 0.6658, 0.6673, 0.0143], ["N", 0.8325, 0.9936, 0.0117], ["N", 0.6709, 0.1672, 0.013], ["N", 0.8342, 0.5035, 0.0139], ["N", 0.0025, 0.833, 0.0145], ["N", 0.9979, 0.3279, 0.013], ["Ga", 0.1667, 0.6654, 0.0565], ["Ga", 0.3347, 0.0009, 0.0555], ["Ga", 0.1667, 0.1651, 0.0556], ["Ga", 0.3337, 0.4996, 0.056], ["Ga", 0.5008, 0.8344, 0.055], ["Ga", 0.4998, 0.3312, 0.0555], ["Ga", 0.6672, 0.668, 0.0556], ["Ga", 0.8332, 0.9993, 0.0541], ["Ga", 0.6679, 0.1669, 0.0547], ["Ga", 0.8329, 0.5006, 0.0555], ["Ga", 0.9996, 0.8336, 0.0557], ["Ga", 0.9988, 0.3316, 0.0551], ["N", 0.0, 0.5, 0.069], ["N", 0.1667, 0.8333, 0.069], ["N", 0.0, 0.0, 0.069], ["N", 0.1667, 0.3333, 0.069], ["N", 0.3333, 0.6667, 0.069], ["N", 0.3333, 0.1667, 0.069], ["N", 0.5, 0.5, 0.069], ["N", 0.6667, 0.8333, 0.069], ["N", 0.5, 0.0, 0.069], ["N", 0.6667, 0.3333, 0.069], ["N", 0.8333, 0.6667, 0.069], ["N", 0.8333, 0.1667, 0.069], ["Ga", 0.0, 0.5, 0.1107], ["Ga", 0.1667, 0.8333, 0.1107], ["Ga", 0.0, 0.0, 0.1107], ["Ga", 0.1667, 0.3333, 0.1107], ["Ga", 0.3333, 0.6667, 0.1107], ["Ga", 0.3333, 0.1667, 0.1107], ["Ga", 0.5, 0.5, 0.1107], ["Ga", 0.6667, 0.8333, 0.1107], ["Ga", 0.5, 0.0, 0.1107], ["Ga", 0.6667, 0.3333, 0.1107], ["Ga", 0.8333, 0.6667, 0.1107], ["Ga", 0.8333, 0.1667, 0.1107], ["N", 0.1667, 0.6667, 0.1243], ["N", 0.3333, 1.0, 0.1243], ["N", 0.1667, 0.1667, 0.1243], ["N", 0.3333, 0.5, 0.1243], ["N", 0.5, 0.8333, 0.1243], ["N", 0.5, 0.3333, 0.1243], ["N", 0.6667, 0.6667, 0.1243], ["N", 0.8333, 1.0, 0.1243], ["N", 0.6667, 0.1667, 0.1243], ["N", 0.8333, 0.5, 0.1243], ["N", 0.0, 0.8333, 0.1243], ["N", 1.0, 0.3333, 0.1243], ["Ga", 0.1667, 0.6667, 0.166], ["Ga", 0.3333, 1.0, 0.166], ["Ga", 0.1667, 0.1667, 0.166], ["Ga", 0.3333, 0.5, 0.166], ["Ga", 0.5, 0.8333, 0.166], ["Ga", 0.5, 0.3333, 0.166], ["Ga", 0.6667, 0.6667, 0.166], ["Ga", 0.8333, 1.0, 0.166], ["Ga", 0.6667, 0.1667, 0.166], ["Ga", 0.8333, 0.5, 0.166], ["Ga", 0.0, 0.8333, 0.166], ["Ga", 1.0, 0.3333, 0.166], ["N", 0.0, 0.5, 0.1796], ["N", 0.1667, 0.8333, 0.1796], ["N", 0.0, 0.0, 0.1796], ["N", 0.1667, 0.3333, 0.1796], ["N", 0.3333, 0.6667, 0.1796], ["N", 0.3333, 0.1667, 0.1796], ["N", 0.5, 0.5, 0.1796], ["N", 0.6667, 0.8333, 0.1796], ["N", 0.5, 0.0, 0.1796], ["N", 0.6667, 0.3333, 0.1796], ["N", 0.8333, 0.6667, 0.1796], ["N", 0.8333, 0.1667, 0.1796], ["Ga", 0.0, 0.5, 0.2213], ["Ga", 0.1667, 0.8333, 0.2213], ["Ga", 0.0, 0.0, 0.2213], ["Ga", 0.1667, 0.3333, 0.2213], ["Ga", 0.3333, 0.6667, 0.2213], ["Ga", 0.3333, 0.1667, 0.2213], ["Ga", 0.5, 0.5, 0.2213], ["Ga", 0.6667, 0.8333, 0.2213], ["Ga", 0.5, 0.0, 0.2213], ["Ga", 0.6667, 0.3333, 0.2213], ["Ga", 0.8333, 0.6667, 0.2213], ["Ga", 0.8333, 0.1667, 0.2213], ["N", 0.1667, 0.6667, 0.235], ["N", 0.3333, 1.0, 0.235], ["N", 0.1667, 0.1667, 0.235], ["N", 0.3333, 0.5, 0.235], ["N", 0.5, 0.8333, 0.235], ["N", 0.5, 0.3333, 0.235], ["N", 0.6667, 0.6667, 0.235], ["N", 0.8333, 1.0, 0.235], ["N", 0.6667, 0.1667, 0.235], ["N", 0.8333, 0.5, 0.235], ["N", 0.0, 0.8333, 0.235], ["N", 1.0, 0.3333, 0.235], ["H", 0.3333, 1.0, 0.2567], ["H", 0.1667, 0.1667, 0.2567], ["H", 0.3333, 0.5, 0.2567], ["H", 0.5, 0.8333, 0.2567], ["H", 0.6667, 0.6667, 0.2567], ["H", 0.6667, 0.1667, 0.2567], ["H", 0.8333, 0.5, 0.2567], ["H", 0.0, 0.8333, 0.2567], ["H", 1.0, 0.3333, 0.2567], ["O", 0.0339, 0.9922, 0.9594], ["O", 0.9287, 0.5602, 0.7642], ["O", 0.1944, 0.0465, 0.8642], ["La", 0.565, 0.4278, 0.7309], ["Ta", 0.5234, 0.3563, 0.6577], ["Ta", 0.9535, 0.7177, 0.74], ["N", 0.9397, 0.6196, 0.7072], ["N", 0.0234, 0.1741, 0.6848], ["La", 0.1825, 0.1954, 0.9007], ["La", 0.0432, 0.0857, 0.8342], ["Ta", 0.1445, 0.1346, 0.6562], ["O", 0.5728, 0.0141, 0.6861], ["O", 0.3318, 0.6401, 0.9618], ["O", 0.6516, 0.482, 0.8557], ["N", 0.6462, 0.3111, 0.6387], ["O", 0.0997, 0.4066, 0.7569], ["O", 0.0292, 0.8373, 0.9151], ["O", 0.0083, 0.4751, 0.6368], ["N", 0.8513, 0.1635, 0.9561], ["La", 0.3498, 0.012, 0.71], ["La", 0.1935, 0.5025, 0.8707], ["N", 0.1635, 0.0326, 0.6907], ["N", 0.0162, 0.9843, 0.6362], ["La", 0.326, 0.8865, 0.7889], ["La", 0.7305, 0.866, 0.7634], ["La", 0.0816, 0.671, 0.6646], ["O", 0.3244, 0.7098, 0.638], ["O", 0.4998, 0.4757, 0.9634], ["O", 0.9474, 0.049, 0.8937], ["O", 0.311, 0.9834, 0.9142], ["N", 0.3565, 0.4772, 0.9087], ["O", 0.8882, 0.2419, 0.7913], ["La", 0.5086, 0.8445, 0.8539], ["Ta", 0.0099, 0.3318, 0.9478], ["La", 0.4493, 0.842, 0.9313], ["O", 0.5099, 0.0087, 0.6362], ["O", 0.4269, 0.1766, 0.75], ["N", 0.1608, 0.1671, 0.7465], ["Ta", 0.0409, 0.0627, 0.7151], ["La", 0.8526, 0.554, 0.9317], ["O", 0.3129, 0.1339, 0.959], ["O", 0.3789, 0.7304, 0.7625], ["O", 0.6849, 0.3607, 0.9608], ["O", 0.0938, 0.4722, 0.6899], ["N", 0.7224, 0.3341, 0.8206], ["Ta", 0.4875, 0.8339, 0.6617], ["O", 0.6059, 0.0992, 0.8546], ["O", 0.8974, 0.1188, 0.7377], ["O", 0.981, 0.5817, 0.8887], ["La", 0.9256, 0.3988, 0.7259], ["O", 0.7349, 0.346, 0.8969], ["O", 0.3423, 0.9075, 0.8376], ["O", 0.4743, 0.242, 0.6912], ["O", 0.8745, 0.6716, 0.6381], ["Ta", 0.1692, 0.9428, 0.9425], ["O", 0.6249, 0.5074, 0.6855], ["La", 0.0094, 0.4872, 0.8033], ["O", 0.5246, 0.5064, 0.6363], ["O", 0.7582, 0.6562, 0.7561], ["N", 0.6299, 0.8323, 0.6391], ["Ta", 0.0268, 0.2068, 0.7685], ["Ta", 0.315, 0.21, 0.7771], ["Ta", 0.006, 0.3154, 0.66], ["O", 0.4664, 0.5918, 0.8563], ["La", 0.8136, 0.8674, 0.9289], ["O", 0.1817, 0.2742, 0.7975], ["O", 0.6743, 0.6232, 0.9065], ["O", 0.9029, 0.8695, 0.7244], ["Ta", 0.8362, 0.466, 0.8603], ["Ta", 0.3526, 0.4884, 0.9482], ["O", 0.9296, 0.0174, 0.7874], ["O", 0.5815, 0.0186, 0.7967], ["O", 0.3009, 0.7936, 0.69], ["O", 0.8165, 0.0752, 0.8399], ["La", 0.1491, 0.8134, 0.8717], ["O", 0.1688, 0.2884, 0.8596], ["N", 0.2739, 0.0731, 0.8034], ["O", 0.1779, 0.8093, 0.9641], ["O", 0.3396, 0.2059, 0.6384], ["O", 0.5079, 0.0279, 0.9603], ["O", 0.3196, 0.7435, 0.8859], ["O", 0.5191, 0.7297, 0.6909], ["La", 0.3812, 0.551, 0.7926], ["O", 0.9962, 0.4877, 0.9618], ["O", 0.1479, 0.8429, 0.7478], ["N", 0.1456, 0.309, 0.6377], ["O", 0.9418, 0.3723, 0.8519], ["La", 0.4318, 0.1637, 0.8451], ["O", 0.6281, 0.9184, 0.8982], ["Ta", 0.7254, 0.162, 0.8183], ["La", 0.7403, 0.7319, 0.6655], ["La", 0.8101, 0.1527, 0.8873], ["O", 0.4208, 0.4977, 0.7422], ["O", 0.0334, 0.3392, 0.9087], ["La", 0.3185, 0.6123, 0.7192], ["O", 0.8346, 0.701, 0.962], ["O", 0.237, 0.6029, 0.8215], ["O", 0.4721, 0.3797, 0.7925], ["O", 0.8065, 0.2841, 0.6864], ["O", 0.4407, 0.3018, 0.8892], ["O", 0.6192, 0.7145, 0.7992], ["N", 0.8302, 0.1763, 0.6378], ["La", 0.5276, 0.2108, 0.9303], ["La", 0.7185, 0.5571, 0.8059], ["N", 0.929, 0.62, 0.8336], ["Ta", 0.6772, 0.166, 0.6581], ["Ta", 0.5283, 0.5057, 0.8827], ["N", 0.1779, 0.3283, 0.9606], ["O", 0.6316, 0.8234, 0.959]]}, "structure_after_r2scan": {"lattice_angstrom": [[9.567, 5.524, 0.0], [-9.567, 5.524, 0.0], [0.0, 0.0, 46.94]], "sites_fractional": [["Ga", 0.996, 0.4944, 0.5976], ["Ga", 0.1651, 0.8361, 0.5897], ["Ga", 0.9963, 0.9996, 0.5977], ["Ga", 0.1654, 0.335, 0.5981], ["Ga", 0.3335, 0.6731, 0.5993], ["Ga", 0.3327, 0.1743, 0.5984], ["Ga", 0.4984, 0.5045, 0.5966], ["Ga", 0.6633, 0.8376, 0.6002], ["Ga", 0.502, 0.0022, 0.5965], ["Ga", 0.6642, 0.3339, 0.5982], ["Ga", 0.8363, 0.6673, 0.6001], ["Ga", 0.8334, 0.1675, 0.5977], ["N", 0.1635, 0.6665, 0.5843], ["N", 0.3336, 0.0057, 0.5848], ["N", 0.1661, 0.1681, 0.5837], ["N", 0.3308, 0.5055, 0.5847], ["N", 0.4977, 0.8347, 0.5834], ["N", 0.499, 0.3358, 0.5837], ["N", 0.67, 0.6714, 0.5855], ["N", 0.8302, 1.0, 0.5842], ["N", 0.6667, 0.1699, 0.5834], ["N", 0.8317, 0.4998, 0.5848], ["N", 0.9971, 0.8331, 0.583], ["N", 0.9994, 0.333, 0.5831], ["Ga", 0.1665, 0.6643, 0.542], ["Ga", 0.3357, 0.0032, 0.5419], ["Ga", 0.1666, 0.1671, 0.5426], ["Ga", 0.3326, 0.5005, 0.5429], ["Ga", 0.5003, 0.833, 0.5425], ["Ga", 0.5003, 0.3337, 0.5425], ["Ga", 0.6678, 0.6683, 0.5435], ["Ga", 0.8321, 0.9998, 0.5429], ["Ga", 0.6677, 0.1679, 0.5424], ["Ga", 0.8328, 0.5001, 0.5431], ["Ga", 0.997, 0.8331, 0.5415], ["Ga", 0.9998, 0.3326, 0.5423], ["N", 0.0, 0.5, 0.5288], ["N", 0.1667, 0.8333, 0.5288], ["N", 0.0, 0.0, 0.5288], ["N", 0.1667, 0.3333, 0.5288], ["N", 0.3333, 0.6667, 0.5288], ["N", 0.3333, 0.1667, 0.5288], ["N", 0.5, 0.5, 0.5288], ["N", 0.6667, 0.8333, 0.5288], ["N", 0.5, 0.0, 0.5288], ["N", 0.6667, 0.3333, 0.5288], ["N", 0.8333, 0.6667, 0.5288], ["N", 0.8333, 0.1667, 0.5288], ["Ga", 0.0, 0.5, 0.4871], ["Ga", 0.1667, 0.8333, 0.4871], ["Ga", 0.0, 0.0, 0.4871], ["Ga", 0.1667, 0.3333, 0.4871], ["Ga", 0.3333, 0.6667, 0.4871], ["Ga", 0.3333, 0.1667, 0.4871], ["Ga", 0.5, 0.5, 0.4871], ["Ga", 0.6667, 0.8333, 0.4871], ["Ga", 0.5, 0.0, 0.4871], ["Ga", 0.6667, 0.3333, 0.4871], ["Ga", 0.8333, 0.6667, 0.4871], ["Ga", 0.8333, 0.1667, 0.4871], ["N", 0.1667, 0.6667, 0.4734], ["N", 0.3333, 1.0, 0.4734], ["N", 0.1667, 0.1667, 0.4734], ["N", 0.3333, 0.5, 0.4734], ["N", 0.5, 0.8333, 0.4734], ["N", 0.5, 0.3333, 0.4734], ["N", 0.6667, 0.6667, 0.4734], ["N", 0.8333, 1.0, 0.4734], ["N", 0.6667, 0.1667, 0.4734], ["N", 0.8333, 0.5, 0.4734], ["N", 0.0, 0.8333, 0.4734], ["N", 1.0, 0.3333, 0.4734], ["Ga", 0.1667, 0.6667, 0.4317], ["Ga", 0.3333, 1.0, 0.4317], ["Ga", 0.1667, 0.1667, 0.4317], ["Ga", 0.3333, 0.5, 0.4317], ["Ga", 0.5, 0.8333, 0.4317], ["Ga", 0.5, 0.3333, 0.4317], ["Ga", 0.6667, 0.6667, 0.4317], ["Ga", 0.8333, 1.0, 0.4317], ["Ga", 0.6667, 0.1667, 0.4317], ["Ga", 0.8333, 0.5, 0.4317], ["Ga", 0.0, 0.8333, 0.4317], ["Ga", 1.0, 0.3333, 0.4317], ["N", 0.0, 0.5, 0.4181], ["N", 0.1667, 0.8333, 0.4181], ["N", 0.0, 0.0, 0.4181], ["N", 0.1667, 0.3333, 0.4181], ["N", 0.3333, 0.6667, 0.4181], ["N", 0.3333, 0.1667, 0.4181], ["N", 0.5, 0.5, 0.4181], ["N", 0.6667, 0.8333, 0.4181], ["N", 0.5, 0.0, 0.4181], ["N", 0.6667, 0.3333, 0.4181], ["N", 0.8333, 0.6667, 0.4181], ["N", 0.8333, 0.1667, 0.4181], ["Ga", 0.0, 0.5, 0.3764], ["Ga", 0.1667, 0.8333, 0.3764], ["Ga", 0.0, 0.0, 0.3764], ["Ga", 0.1667, 0.3333, 0.3764], ["Ga", 0.3333, 0.6667, 0.3764], ["Ga", 0.3333, 0.1667, 0.3764], ["Ga", 0.5, 0.5, 0.3764], ["Ga", 0.6667, 0.8333, 0.3764], ["Ga", 0.5, 0.0, 0.3764], ["Ga", 0.6667, 0.3333, 0.3764], ["Ga", 0.8333, 0.6667, 0.3764], ["Ga", 0.8333, 0.1667, 0.3764], ["N", 0.1667, 0.6667, 0.3628], ["N", 0.3333, 1.0, 0.3628], ["N", 0.1667, 0.1667, 0.3628], ["N", 0.3333, 0.5, 0.3628], ["N", 0.5, 0.8333, 0.3628], ["N", 0.5, 0.3333, 0.3628], ["N", 0.6667, 0.6667, 0.3628], ["N", 0.8333, 1.0, 0.3628], ["N", 0.6667, 0.1667, 0.3628], ["N", 0.8333, 0.5, 0.3628], ["N", 0.0, 0.8333, 0.3628], ["N", 1.0, 0.3333, 0.3628], ["H", 0.3333, 1.0, 0.341], ["H", 0.1667, 0.1667, 0.341], ["H", 0.3333, 0.5, 0.341], ["H", 0.5, 0.8333, 0.341], ["H", 0.6667, 0.6667, 0.341], ["H", 0.6667, 0.1667, 0.341], ["H", 0.8333, 0.5, 0.341], ["H", 0.0, 0.8333, 0.341], ["H", 1.0, 0.3333, 0.341], ["Ga", 0.999, 0.4996, 0.002], ["Ga", 0.169, 0.8287, 0.0038], ["Ga", 0.0032, 0.9975, 0.9986], ["Ga", 0.1687, 0.3279, 0.0017], ["Ga", 0.3345, 0.6661, 0.0022], ["Ga", 0.3312, 0.162, 0.9992], ["Ga", 0.5077, 0.4952, 0.0026], ["Ga", 0.6599, 0.8278, 0.9974], ["Ga", 0.5032, 0.005, 0.9986], ["Ga", 0.6735, 0.3358, 0.9994], ["Ga", 0.834, 0.6713, 0.9997], ["Ga", 0.8293, 0.1576, 0.9969], ["N", 0.1673, 0.6615, 0.0151], ["N", 0.3353, 0.9993, 0.0141], ["N", 0.167, 0.1624, 0.014], ["N", 0.3372, 0.4979, 0.014], ["N", 0.4993, 0.8358, 0.0134], ["N", 0.5006, 0.325, 0.0138], ["N", 0.6663, 0.6672, 0.0141], ["N", 0.8329, 0.9934, 0.0117], ["N", 0.6714, 0.1678, 0.0131], ["N", 0.8354, 0.5044, 0.0141], ["N", 0.0034, 0.8338, 0.0143], ["N", 0.9995, 0.3294, 0.013], ["Ga", 0.1666, 0.6657, 0.0564], ["Ga", 0.3349, 0.001, 0.0553], ["Ga", 0.1666, 0.1652, 0.0554], ["Ga", 0.3338, 0.4997, 0.0557], ["Ga", 0.501, 0.8349, 0.0549], ["Ga", 0.5, 0.3312, 0.0553], ["Ga", 0.6672, 0.6679, 0.0553], ["Ga", 0.8332, 0.9991, 0.0539], ["Ga", 0.6677, 0.1669, 0.0546], ["Ga", 0.833, 0.5008, 0.0553], ["Ga", 0.9996, 0.8337, 0.0554], ["Ga", 0.999, 0.3318, 0.0549], ["N", 0.0, 0.5, 0.069], ["N", 0.1667, 0.8333, 0.069], ["N", 0.0, 0.0, 0.069], ["N", 0.1667, 0.3333, 0.069], ["N", 0.3333, 0.6667, 0.069], ["N", 0.3333, 0.1667, 0.069], ["N", 0.5, 0.5, 0.069], ["N", 0.6667, 0.8333, 0.069], ["N", 0.5, 0.0, 0.069], ["N", 0.6667, 0.3333, 0.069], ["N", 0.8333, 0.6667, 0.069], ["N", 0.8333, 0.1667, 0.069], ["Ga", 0.0, 0.5, 0.1107], ["Ga", 0.1667, 0.8333, 0.1107], ["Ga", 0.0, 0.0, 0.1107], ["Ga", 0.1667, 0.3333, 0.1107], ["Ga", 0.3333, 0.6667, 0.1107], ["Ga", 0.3333, 0.1667, 0.1107], ["Ga", 0.5, 0.5, 0.1107], ["Ga", 0.6667, 0.8333, 0.1107], ["Ga", 0.5, 0.0, 0.1107], ["Ga", 0.6667, 0.3333, 0.1107], ["Ga", 0.8333, 0.6667, 0.1107], ["Ga", 0.8333, 0.1667, 0.1107], ["N", 0.1667, 0.6667, 0.1243], ["N", 0.3333, 1.0, 0.1243], ["N", 0.1667, 0.1667, 0.1243], ["N", 0.3333, 0.5, 0.1243], ["N", 0.5, 0.8333, 0.1243], ["N", 0.5, 0.3333, 0.1243], ["N", 0.6667, 0.6667, 0.1243], ["N", 0.8333, 1.0, 0.1243], ["N", 0.6667, 0.1667, 0.1243], ["N", 0.8333, 0.5, 0.1243], ["N", 0.0, 0.8333, 0.1243], ["N", 1.0, 0.3333, 0.1243], ["Ga", 0.1667, 0.6667, 0.166], ["Ga", 0.3333, 1.0, 0.166], ["Ga", 0.1667, 0.1667, 0.166], ["Ga", 0.3333, 0.5, 0.166], ["Ga", 0.5, 0.8333, 0.166], ["Ga", 0.5, 0.3333, 0.166], ["Ga", 0.6667, 0.6667, 0.166], ["Ga", 0.8333, 1.0, 0.166], ["Ga", 0.6667, 0.1667, 0.166], ["Ga", 0.8333, 0.5, 0.166], ["Ga", 0.0, 0.8333, 0.166], ["Ga", 1.0, 0.3333, 0.166], ["N", 0.0, 0.5, 0.1796], ["N", 0.1667, 0.8333, 0.1796], ["N", 0.0, 0.0, 0.1796], ["N", 0.1667, 0.3333, 0.1796], ["N", 0.3333, 0.6667, 0.1796], ["N", 0.3333, 0.1667, 0.1796], ["N", 0.5, 0.5, 0.1796], ["N", 0.6667, 0.8333, 0.1796], ["N", 0.5, 0.0, 0.1796], ["N", 0.6667, 0.3333, 0.1796], ["N", 0.8333, 0.6667, 0.1796], ["N", 0.8333, 0.1667, 0.1796], ["Ga", 0.0, 0.5, 0.2213], ["Ga", 0.1667, 0.8333, 0.2213], ["Ga", 0.0, 0.0, 0.2213], ["Ga", 0.1667, 0.3333, 0.2213], ["Ga", 0.3333, 0.6667, 0.2213], ["Ga", 0.3333, 0.1667, 0.2213], ["Ga", 0.5, 0.5, 0.2213], ["Ga", 0.6667, 0.8333, 0.2213], ["Ga", 0.5, 0.0, 0.2213], ["Ga", 0.6667, 0.3333, 0.2213], ["Ga", 0.8333, 0.6667, 0.2213], ["Ga", 0.8333, 0.1667, 0.2213], ["N", 0.1667, 0.6667, 0.235], ["N", 0.3333, 1.0, 0.235], ["N", 0.1667, 0.1667, 0.235], ["N", 0.3333, 0.5, 0.235], ["N", 0.5, 0.8333, 0.235], ["N", 0.5, 0.3333, 0.235], ["N", 0.6667, 0.6667, 0.235], ["N", 0.8333, 1.0, 0.235], ["N", 0.6667, 0.1667, 0.235], ["N", 0.8333, 0.5, 0.235], ["N", 0.0, 0.8333, 0.235], ["N", 1.0, 0.3333, 0.235], ["H", 0.3333, 1.0, 0.2567], ["H", 0.1667, 0.1667, 0.2567], ["H", 0.3333, 0.5, 0.2567], ["H", 0.5, 0.8333, 0.2567], ["H", 0.6667, 0.6667, 0.2567], ["H", 0.6667, 0.1667, 0.2567], ["H", 0.8333, 0.5, 0.2567], ["H", 0.0, 0.8333, 0.2567], ["H", 1.0, 0.3333, 0.2567], ["O", 0.0329, 0.9913, 0.9591], ["O", 0.8959, 0.5591, 0.7643], ["O", 0.1916, 0.0488, 0.8651], ["La", 0.5667, 0.4631, 0.7309], ["Ta", 0.521, 0.3717, 0.6586], ["Ta", 0.938, 0.7262, 0.7408], ["N", 0.9285, 0.6308, 0.7077], ["N", 0.0193, 0.1817, 0.6845], ["La", 0.1784, 0.1978, 0.9022], ["La", 0.0558, 0.1011, 0.8335], ["Ta", 0.137, 0.1351, 0.6561], ["O", 0.5682, 0.0254, 0.6856], ["O", 0.3304, 0.6462, 0.9622], ["O", 0.6369, 0.4767, 0.8552], ["N", 0.6387, 0.3169, 0.6392], ["O", 0.1035, 0.4326, 0.7571], ["O", 0.0282, 0.8312, 0.9152], ["O", 0.0097, 0.4834, 0.6364], ["N", 0.8536, 0.1639, 0.9567], ["La", 0.3479, 0.0275, 0.7082], ["La", 0.1843, 0.5067, 0.8711], ["N", 0.1504, 0.0339, 0.6905], ["N", 0.0008, 0.9838, 0.637], ["La", 0.345, 0.927, 0.786], ["La", 0.7084, 0.8873, 0.7685], ["La", 0.0707, 0.6731, 0.6657], ["O", 0.3297, 0.7167, 0.6373], ["O", 0.4963, 0.4705, 0.9631], ["O", 0.9455, 0.0471, 0.8953], ["O", 0.3114, 0.9903, 0.914], ["N", 0.3563, 0.49, 0.9096], ["O", 0.8975, 0.265, 0.7917], ["La", 0.5068, 0.8446, 0.8516], ["Ta", 0.0081, 0.3327, 0.9477], ["La", 0.4455, 0.8421, 0.9298], ["O", 0.5138, 0.0145, 0.6355], ["O", 0.4096, 0.1417, 0.7535], ["N", 0.1605, 0.1742, 0.7467], ["Ta", 0.0356, 0.0734, 0.7156], ["La", 0.8583, 0.5562, 0.9305], ["O", 0.3105, 0.1337, 0.9595], ["O", 0.3932, 0.7592, 0.7627], ["O", 0.6906, 0.3631, 0.9609], ["O", 0.0865, 0.4799, 0.6903], ["N", 0.7137, 0.3407, 0.8207], ["Ta", 0.4888, 0.8416, 0.6613], ["O", 0.6102, 0.103, 0.8543], ["O", 0.9071, 0.1514, 0.7368], ["O", 0.984, 0.577, 0.8868], ["La", 0.9157, 0.4062, 0.7273], ["O", 0.7284, 0.3534, 0.8965], ["O", 0.346, 0.9182, 0.835], ["O", 0.4564, 0.2659, 0.6931], ["O", 0.8707, 0.6792, 0.6386], ["Ta", 0.1684, 0.9422, 0.9422], ["O", 0.6312, 0.5286, 0.6832], ["La", 0.0072, 0.5088, 0.8028], ["O", 0.4888, 0.4912, 0.6354], ["O", 0.7443, 0.6757, 0.7568], ["N", 0.6358, 0.8388, 0.6399], ["Ta", 0.0305, 0.2272, 0.7687], ["Ta", 0.3158, 0.2193, 0.7762], ["Ta", 0.0063, 0.323, 0.6605], ["O", 0.464, 0.5963, 0.8571], ["La", 0.8106, 0.8641, 0.9284], ["O", 0.1923, 0.2974, 0.7959], ["O", 0.6766, 0.6249, 0.9058], ["O", 0.8939, 0.8804, 0.7228], ["Ta", 0.8233, 0.465, 0.8595], ["Ta", 0.3538, 0.4952, 0.9489], ["O", 0.931, 0.0412, 0.787], ["O", 0.6086, 0.0315, 0.7954], ["O", 0.2953, 0.8075, 0.6884], ["O", 0.8279, 0.0867, 0.8402], ["La", 0.1448, 0.8156, 0.8703], ["O", 0.1702, 0.2955, 0.8608], ["N", 0.2761, 0.0995, 0.8061], ["O", 0.1813, 0.8121, 0.9641], ["O", 0.3307, 0.1989, 0.6388], ["O", 0.5086, 0.0291, 0.9599], ["O", 0.3177, 0.7511, 0.8845], ["O", 0.5174, 0.7466, 0.6918], ["La", 0.3699, 0.5601, 0.7912], ["O", 0.9985, 0.4908, 0.9619], ["O", 0.1296, 0.8389, 0.7508], ["N", 0.1438, 0.3136, 0.6379], ["O", 0.924, 0.3667, 0.8494], ["La", 0.4358, 0.1693, 0.8481], ["O", 0.6258, 0.9155, 0.8975], ["Ta", 0.7375, 0.1789, 0.8196], ["La", 0.7685, 0.7691, 0.6684], ["La", 0.8083, 0.1491, 0.8871], ["O", 0.4132, 0.5204, 0.7399], ["O", 0.0272, 0.3373, 0.9086], ["La", 0.3112, 0.6349, 0.7198], ["O", 0.8356, 0.6984, 0.9617], ["O", 0.2289, 0.6024, 0.8224], ["O", 0.4804, 0.399, 0.7846], ["O", 0.8034, 0.2928, 0.6863], ["O", 0.4353, 0.3061, 0.891], ["O", 0.6057, 0.7301, 0.8029], ["N", 0.8307, 0.1865, 0.6378], ["La", 0.5248, 0.2173, 0.9314], ["La", 0.7088, 0.5674, 0.8065], ["N", 0.9188, 0.6277, 0.8345], ["Ta", 0.6771, 0.1763, 0.658], ["Ta", 0.5228, 0.5092, 0.8835], ["N", 0.1781, 0.3325, 0.9603], ["O", 0.6282, 0.8181, 0.959]]}, "definitions": "The barrier for holes is the channel's valence edge less the insulator's, and that for electrons is the insulator's conduction edge less the channel's. By our own rule, the glass's valence edge passes over one filled level for every 20 anions, which in oxides usually puts it 0.2 to 0.7 eV under the highest, and with nitrogen can put it further. Its conduction edge passes over up to as many empty levels that are spread over fewer than ten atoms.", "run_times": ["r²SCAN and HSE06 on the channel's crystal (4 atoms): 11 s on 16 vCPUs (Intel Xeon).", "melt, quench and vibrations of the glass with PET-MAD, 6 runs (95 atoms): 1,304 to 1,550 s each on 4 vCPUs (AMD EPYC, Intel Xeon).", "r²SCAN relaxation of the glass in the DFT code, 6 runs (95 atoms): 236 to 1,063 s each on 16 vCPUs (Intel Xeon).", "levels of the glass in the DFT code, once with HSE06 and twice with dielectric-dependent PBE0, 6 runs (95 atoms): 405 to 642 s each on 16 vCPUs (Intel Xeon).", "melt and quench of the insulator on the channel with PET-MAD, 10 runs (277 atoms): 941 to 5,891 s each on 16 vCPUs (AMD EPYC, Intel Xeon).", "r²SCAN relaxation of the stack in the DFT code, 10 runs (367 atoms): 528 to 1,351 s each on 16 vCPUs (Intel Xeon)."]}